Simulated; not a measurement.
{"formula": "La2Ir4CuAs3", "space_group": "P-4m2", "property": "orbital make-up of the electronic states", "method": {"name": "r²SCAN, with Löwdin's projections of the states", "program": "our DFT code", "known_error": "In our tests on 61 crystals, our DFT code and VASP agreed within 0.05 eV on a centre and 1 point on a share nine times in ten, but another choice of orbitals often changes a share by 10 to 60% of itself, and typically moves a centre by 0.1 eV, or by 0.3 for an early metal's d and 0.7 for a metal's p."}, "notes": ["Our DFT code projects the states on free atoms' orbitals, made orthogonal by Löwdin's method, and our own script averages over energy, so counts and shares are approximate.", "A shell's centre is the mean energy of the middle 80% of its filled states, over all its element's atoms, and its marks are the means around their 10% and 90% points. Its count includes its share of the bonds, so a formally empty shell has one too.", "Energies are from the Fermi level, and states are counted down to −12 eV, or −17 for La 5d, As 4s and As 4p. A shell may have gaps between its marks, so its centre is a mean and needn't be a level. Weight in a distant band can pull a mark far out, and the centre too.", "Densities of states are of both spins, and are converged to about 5%, except beside narrow peaks and in dips. Those at the Fermi level are averaged over about 0.1 eV, so beside a steep edge they take in its tail.", "The rest of the states lies in shells that aren't named, such as most elements' outer s, or in no orbital, as between the atoms. Most metals' empty p shells aren't projected on, so their neighbours' counts and shares take in part of that weight.", "The d shell of La is wide enough to take in part of the neighbours' states, so its weight in the filled states and at the Fermi level can be too high.", "The f shell of La is empty in the free atom, so its count is mixed in from other states, and its weight in the filled states and at the Fermi level depends much on the projection.", "These states are calculated without spin–orbit coupling, which would split Ir 5d."], "structure": {"cell": {"a": 4.228, "c": 10.217}, "sites": [["La", "2g", 0, 0.5, 0.2592], ["Ir", "1a", 0, 0, 0], ["Ir", "1b", 0.5, 0.5, 0], ["Ir", "2g", 0, 0.5, 0.6277], ["Cu", "1c", 0.5, 0.5, 0.5], ["As", "1d", 0, 0, 0.5], ["As", "2g", 0, 0.5, 0.8628]], "relaxed_in": "r²SCAN", "starting_structure": "a calculated one from the Alexandria database"}, "values": {"filled_shells": {"La 5d": {"electrons_per_atom": 2.2, "centre_eV": -3.15, "lower_mark_eV": null, "upper_mark_eV": -0.6}, "La 4f": {"electrons_per_atom": 0.2, "centre_eV": -2.13, "lower_mark_eV": -5.1, "upper_mark_eV": -0.4}, "Ir 5d": {"electrons_per_atom": 8.0, "centre_eV": -3.2, "lower_mark_eV": -5.6, "upper_mark_eV": -1.3}, "Cu 3d": {"electrons_per_atom": 9.7, "centre_eV": -3.11, "lower_mark_eV": -4.3, "upper_mark_eV": -1.5}, "As 4s": {"electrons_per_atom": 1.5, "centre_eV": -12.48, "lower_mark_eV": -13.1, "upper_mark_eV": -7.2}, "As 4p": {"electrons_per_atom": 3.5, "centre_eV": -5.04, "lower_mark_eV": -7.0, "upper_mark_eV": -1.4}}, "states_at_the_fermi_level_per_eV_per_atom": 0.32, "mean_states_per_eV_per_atom_in_ranges_from_the_fermi_level": {"−1.5 to 0 eV": 0.56, "−0.3 to 0 eV": 0.27, "0 to 0.3 eV": 0.43, "0 to 1.5 eV": 0.5}, "shares_at_the_fermi_level_percent": {"Ir 5d": 41, "La 5d": 22, "As 4p": 16, "Cu 3d": 5, "La 4f": 4, "As 4s": 2, "the rest": 11}, "states_at_the_fermi_level_per_eV_per_atom_of_its_element": {"La 5d": 0.35, "La 4f": 0.068, "Ir 5d": 0.33, "Cu 3d": 0.15, "As 4s": 0.018, "As 4p": 0.17}}, "ground_state": {"method": "r²SCAN", "program": "our DFT code", "energy_above_hull_meV_per_atom": 18, "magnetic_order": "none"}, "notes_on_the_results": {"notes": ["Part of La 5d lies far down, among the s bands, which pull its lower mark down to −8.7 eV, so that isn't given as a value.", "Within 1.5 eV of the Fermi level the density of states, per eV and atom and averaged over about 0.1 eV, is highest (0.99) at +0.50 eV. It stays above half of that from +0.23 to +0.78 eV. Within 1.5 eV of the Fermi level it is lowest (0.27) at −0.20 eV."]}, "run_times": {"this_property": ["Our DFT code, r²SCAN single point with density of states (10 atoms, 324 k-points, 1,792-point k-mesh for the density of states): 36 s on 16 vCPUs (AMD EPYC)."]}}